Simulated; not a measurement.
{"formula": "IrGaAl2", "space_group": "Cmcm", "property": "relaxed structure and formation energy", "method": {"name": "r²SCAN", "program": "dft", "known_error": "On alloys and other crystals with few anions or none in our tests, it missed measured formation enthalpies by 0.05 eV per atom and volumes by 1.5% on average. Its competing phases and elements may have used any of our builds. Put on one zero, their energies agreed within 0.13 meV per atom in nine of ten, but about one magnetic run in fifty ended in another state."}, "notes": ["DFT took every step of the relaxation. No distortion of lower symmetry was looked for, except any that an order of spins or orbitals brings, so the crystal may be unstable against one.", "The values with spin–orbit coupling rest on a further run, with no atom moved. All the others leave it out.", "The hull is built from a list of measured and predicted phases of these elements, in the same method. Most of those were relaxed by a learned potential and then loosely by DFT, which in a few left the potential's cell as it was.", "In our tests the cohesive energies of 22 transition metals missed by 0.4 eV per atom on average, and a compound carries its elements' errors in proportion.", "The states at the Fermi level are averaged over about 0.1 eV.", "The formation energy is relative to fcc Ir, α-Ga and fcc Al.", "Our list of phases has no other structure of this formula, so none was compared."], "caution": "Some of these results are doubtful; see the notes after them.", "structure": {"cell": {"a": 3.769, "b": 8.735, "c": 7.816}, "sites": [["Ir", "4c", 0, 0.234, 0.25], ["Ga", "4c", 0, 0.9477, 0.25], ["Al", "8f", 0, 0.3518, 0.5538]], "relaxed_in": "r²SCAN", "before_relaxation": {"source": "a calculated one from the Alexandria database", "space_group": "Cmcm", "cell": {"a": 3.633, "b": 9.027, "c": 7.976}, "sites": [["Ir", "4c", 0, 0.2308, 0.25], ["Ga", "4c", 0, 0.9477, 0.25], ["Al", "8f", 0, 0.3565, 0.5461]]}}, "values": {"formation_energy_eV_per_atom": -0.544, "energy_above_hull_meV_per_atom": 117, "cohesive_energy_eV_per_atom": 4.83, "band_gap_eV": 0.0, "states_at_fermi_level_per_eV_per_atom": 0.3, "unenhanced_sommerfeld_coefficient_mJ_per_K2_per_mol_of_atoms": 0.71, "density_g_per_cm3": 8.15, "volume_Å3_per_atom": 16.08, "magnetic_order": "none", "formation_energy_with_spin_orbit_eV_per_atom": -0.534, "band_gap_with_spin_orbit_eV": 0.0, "states_at_fermi_level_with_spin_orbit_per_eV_per_atom": 0.31, "dimensions_of_bonding": 3, "is_polar": false, "nearest_neighbours_Å": {"Ir–Ga": 2.5, "Ir–Al": 2.54}, "neighbours": {"Ir": "3 Ga (1 at 2.50 and 2 at 2.65 Å) and 6 Al (4 at 2.54 and 2 at 2.59 Å)", "Ga": "3 Ir (1 at 2.50 and 2 at 2.65 Å) and 10 Al (4 at 3.00, 2 at 3.03 and 4 at 3.15 Å)", "Al": "3 Ir (2 at 2.54 and 1 at 2.59 Å), 4 Al (3 at 2.72 and 1 at 3.07 Å) and 5 Ga (2 at 3.00, 1 at 3.03 and 2 at 3.15 Å)"}, "shortest_distances_of_other_pairs_Å": {"Ir–Ir": 3.77, "Ga–Ga": 3.77}, "lowest_mixture_of_other_formulas": [{"formula": "IrAl2", "space_group": "Cmcm", "share_of_atoms": 0.75, "formation_energy_eV_per_atom": -0.881, "structure_is_by_analogy": true}, {"formula": "Ga", "share_of_atoms": 0.25}], "energy_above_that_mixture_meV_per_atom": 117, "lower_form_from_a_second_start": {"space_group": "Cmcm", "cell": {"a": 3.052, "b": 9.426, "c": 8.465}, "sites": [["Ir", "4c", 0, 0.2372, 0.25], ["Ga", "4c", 0, 0.9608, 0.25], ["Al", "8f", 0, 0.3648, 0.5337]]}}, "notes_on_the_results": {"notes": ["Started from a learned potential's guess instead, DFT relaxes the crystal into another form, with space group Cmcm and 15.22 Å³ per atom, which is 4 meV per atom lower.", "Neighbours in that form: Ir has 6 Al (4 at 2.57 and 2 at 2.69 Å), 3 Ga (2 at 2.60 and 1 at 2.61 Å) and 2 Ir at 3.05 Å. Ga has 3 Ir (2 at 2.60 and 1 at 2.61 Å), 8 Al (4 at 2.90 and 4 at 2.99 Å) and 2 Ga at 3.05 Å. Al has 3 Ir (2 at 2.57 and 1 at 2.69 Å), 5 Al (1 at 2.61, 2 at 2.71 and 2 at 3.05 Å) and 4 Ga (2 at 2.90 and 2 at 2.99 Å) [anticuboctahedron].", "The other values and the later notes are of the crystal, and not of that form.", "No lower state came from starting with parallel or opposed spins."]}, "run_times": {"relaxation_and_ground_state": ["The learned potential PET-MAD, first guess at the structure, which DFT may not use (8 atoms): 15 s on 4 vCPUs (AMD EPYC).", "r²SCAN single point, 11 runs (8 atoms): from 10 s (240 k-points, light settings) to 44 s (800 k-points) on 4 vCPUs (Intel Xeon), summing to 3.4 min.", "r²SCAN single point, 4 runs (16 atoms, spin-polarised, light settings): from 9 s (120 k-points) to 15 s (144 k-points) on 16 vCPUs (Intel Xeon), summing to 46 s.", "r²SCAN relaxation, 4 runs (8 atoms): from 6 s (800 k-points, 5 steps) to 20 s (800 k-points, 6 steps) on 16 vCPUs, summing to 50 s.", "r²SCAN relaxation (8 atoms, 108 k-points, 8 steps): 21 s on 4 vCPUs (Intel Xeon).", "r²SCAN single point with band energies (8 atoms, 384 k-points, bands at 292 k-points): 4 s on 16 vCPUs (AMD EPYC).", "r²SCAN single point with density of states (8 atoms, 144 k-points, 1,152-point k-mesh for the density of states): 15 s on 4 vCPUs (Intel Xeon).", "r²SCAN+SOC single point with density of states (8 atoms, 144 k-points, 1,152-point k-mesh for the density of states): 22 s on 16 vCPUs (Intel Xeon).", "Together these used 49 vCPU-minutes."]}}